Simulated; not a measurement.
{"formula": "B4C", "space_group": "Cm", "property": "sound speeds, the Debye temperature, and rough estimates of the thermal conductivity", "method": {"name": "Christoffel's equation for sound, starting from the crystal as relaxed in rVV10", "program": "VASP 6.6.1", "run_in": "rVV10", "by_quantity": ["Debye temperature, longitudinal speed of sound, transverse speed of sound: rVV10, from the elastic constants"], "in_general": "The elastic constants, from strained cells in the ground state's own method, give the speeds and the Debye temperature. Cahill's model gives the conductivity of a glass, and Slack's formula a rough one for the crystal, with no scattering calculated and the anharmonicity guessed from Poisson's ratio. In our test on 51 measured crystals, with r²SCAN's elastic constants, Slack's was typically off by a factor of 2.6, either way. The ground state's own program gives the stresses. Our own scripts fit the elastic constants to them, and apply the published formulas.", "caveats": ["Real boron carbide has mostly B₁₁C icosahedra and C–B–C chains, and is rhombohedral because the C takes different places in different icosahedra. In this ordered monoclinic model it always takes the same."]}, "structure": {"cell": {"a": 8.776, "b": 5.615, "c": 5.066, "beta": 118.84}, "sites": [["B", "2a", 0, 0, 0], ["B", "2a", 0.1855, 0, 0.656], ["B", "2a", 0.3836, 0, 0.6309], ["B", "2a", 0.694, 0, 0.8091], ["B", "4b", 0.0249, 0.1623, 0.3237], ["B", "4b", 0.1328, 0.2564, 0.1189], ["B", "4b", 0.2511, 0.2539, 0.5136], ["B", "4b", 0.3571, 0.161, 0.3046], ["C", "2a", 0.1965, 0, 0.9934], ["C", "2a", 0.5733, 0, 0.9239], ["C", "2a", 0.817, 0, 0.7008]], "relaxed_in": "rVV10", "starting_structure": "a calculated one from the Materials Project"}, "values": {"longitudinal_sound_speed_of_a_polycrystal_in_km/s": 14.19, "shear_sound_speed_of_a_polycrystal_in_km/s": 8.99, "Debye_mean_of_the_sound_speeds_in_km/s": 9.85, "highest_sound_speed_in_any_direction_in_km/s": 15.06, "lowest_sound_speed_in_any_direction_in_km/s": 8.03, "acoustic_impedance_of_a_polycrystal_in_MRayl": 35.7, "Debye_temperature_from_the_elastic_constants_in_K": 1513, "least_lattice_thermal_conductivity_at_300_K_by_Cahill's_model_in_W/(m_K)": 1.86, "lattice_thermal_conductivity_at_300_K_by_Slack's_formula_in_W/(m_K)": 100.6}, "notes_on_the_results": {"notes": ["Sound, from the elastic constants by VASP's rVV10: in a polycrystal 14.19 km/s lengthwise and 8.99 in shear, from a bulk modulus of 236 GPa, a shear modulus of 203 GPa and a density of 2.52 g/cm³. Its acoustic impedance is 35.7 MRayl.", "The three waves' speeds in km/s are 14.17, 8.76 and 8.61 along a; 14.72, 9.60 and 8.05 along b; 13.95, 9.80 and 8.35 along c. Over all directions they range from 8.03 to 15.06.", "Debye temperature: 1513 K, from a mean speed of 9.85 km/s, which is over the single crystal's directions and weights the slowest waves most.", "Cahill's model gives 1.86 W/(m K) at 300 K for the conductivity that its lattice would have as a glass, which is roughly the least that it could have.", "Slack's formula gives 100 W/(m K) at 300 K, for 15 atoms in the primitive cell and a Grüneisen parameter of 1.16, which is only guessed from Poisson's ratio, 0.17. No scattering of phonons was calculated."]}, "run_times": {"this_calculation": ["The learned potential PET-OMat, finite-difference Hessian to precondition DFT's relaxation, 9 runs (15 atoms): 11 to 18 s each on 4 vCPUs, summing to 2.4 min.", "VASP, rVV10 relaxation in a fixed cell for the elastic constants, 9 runs (15 atoms, 180 k-points): from 58 s (2 steps) to 2.7 min (4 steps) on 32 vCPUs, summing to 18 min.", "Together these used 9.6 vCPU-hours."]}}